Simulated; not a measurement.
{"formula": "Ba2LaSbO6", "space_group": "R-3", "property": "point defect", "of": {"defect": "F on O's site"}, "method": {"name": "r²SCAN supercell at one k-point, searched from several starting structures in PBEsol, corrected for its size, and set against HSE06's band edges", "program": "VASP 6.6.1, with our DFT code for the band edges and the permittivity, and pydefect 0.10.1 for the correction", "known_error": "Twenty donors' levels were 0.15 eV from measured ones on average, but the seven deeper than 0.1 eV were 0.4 off and the worst 1.4; formation energies were 0.5 eV off for Schottky and Frenkel pairs, nearly all in halides, and a like calculation of neutral oxygen vacancies was 0.8 eV off."}, "notes": ["Charges from +1 to −1 were calculated, in a supercell of 60 atoms whose images lie 10.5 Å apart. There, at one mean-value k-point, away from Γ, VASP relaxed twelve defect structures with PBEsol, and then, with r²SCAN, the best at each charge that the defect held. A relaxation stops, often at its first step in the second functional, once it is predicted to gain under 4 meV more in the first or 8 meV in the second, and that gain is counted. One that runs out of steps may have up to 50 meV left. The size correction (after Kumagai and Oba) uses a static permittivity of 20 to 27 by axis.", "The remaining notes are on the crystal's structure and ground state.", "The gap in r²SCAN is typically 20 to 30% too narrow, by our tests."], "caution": "Some of these results are doubtful; see the notes after them.", "structure": {"cell": {"a": 6.14, "c": 14.852}, "sites": [["Ba", "6c", 0, 0, 0.2517], ["La", "3a", 0, 0, 0], ["Sb", "3b", 0, 0, 0.5], ["O", "18f", 0.031, 0.4669, 0.2441]], "relaxed_in": "r²SCAN", "starting_structure": "a calculated one from the Materials Project"}, "values": {"host_band_gap_eV": 5.85, "stable_charges": [1, -1], "transition_levels": [{"charges": "+1/-1", "above_valence_band_eV": 4.1, "below_conduction_band_eV": 1.75}], "formation_energy_with_fermi_level_at_valence_band_top_eV": {"+1": -2.17, "0": 2.4, "-1": 6.03}, "formation_energy_with_fermi_level_in_mid_gap_eV": 0.75, "growth_for_these_energies": {"favours_the_defect": "most", "chemical_potentials_from_elements_at_0_K_eV": {"F": -4.47, "O": -2.68}, "in_equilibrium_with": ["elemental Sb", "solid BaF₂ from the Materials Project", "solid LaOF from the Materials Project"]}, "capture_of_a_carrier": {"charge_before": -1, "captures": "hole", "zero_phonon_line_eV": 3.63, "relaxation_energy_eV": 1.37, "mean_phonon_energy_meV": 53, "huang_rhys_factor": 25.9, "classical_barrier_to_nonradiative_capture_eV": 0.93, "emission_peak_if_radiative_eV": 2.26, "emission_width_at_300_K_eV": 0.72}}, "ground_state": {"method": "r²SCAN", "program": "our DFT code", "energy_above_hull_meV_per_atom": 0, "magnetic_order": "none"}, "notes_on_the_results": {"notes": ["Aligned by the mean electrostatic potential, HSE06's valence-band top lies 0.77 eV below r²SCAN's, and its conduction-band bottom 0.24 eV above r²SCAN's, whose gap is 4.85 eV with the supercell's settings. These values leave out spin–orbit coupling, which hardly changes the ground state's gap. Unless it is said below, a deep level stays put while those edges move, so its depth changes by that edge's shift.", "The level (+1/−1) takes more than one electron at once (negative U), and there the charge 0 lies 0.47 eV higher.", "At a charge of +1, it has 1 Sb at 2.17 Å, 1 La at 2.46 Å and 2 Ba at 2.79 to 3.10 Å, where O had 1 Sb at 2.00 Å, 1 La at 2.37 Å and 2 Ba at 2.78 to 3.11 Å. At a charge of −1, it has 1 La at 2.31 Å, 2 Ba at 2.54 Å, 1 O at 2.69 Å and 1 Sb at 2.75 Å, where O had 1 Sb at 2.00 Å, 1 La at 2.37 Å and 1 Ba at 2.78 Å, and lies 1.2 Å off the site.", "At a charge of −1 the defect can capture a hole from the valence-band top, which frees 3.63 eV. The atoms then move, by 5.5 amu^½ Å in mass-weighted distance, and give 1.37 eV to phonons, so the emission peaks at 2.26 eV. Of that relaxation, 0.38 eV is the correction for the cell's size, mostly for the ions' polarisation beyond it. The motion and its forces are only those within the cell. By the forces that set off that motion, the phonons' mean energy is 53 meV, and so the Huang–Rhys factor is 26. That makes the band 0.63 eV wide at half its height in the cold, and 0.72 eV at 300 K. The two states' parabolas cross 0.93 eV up, which is the classical barrier to capture without light. Any error in HSE06's gap passes into these energies. This capture is at the level (0/−1), 3.63 eV above the valence-band top and 2.23 eV below the conduction-band bottom. That isn't among the levels above, since the state at a charge of 0 misses being stable by 0.47 eV where it comes nearest. In that state, with one unpaired electron and 60% of the atoms' spin on one Sb and two O, it has 1 La at 2.33 Å, 1 Sb at 2.50 Å and 2 Ba at 2.62 to 2.78 Å, where O had 1 Sb at 2.00 Å, 1 La at 2.37 Å and 1 Ba at 2.78 Å, and lies 0.6 Å off the site. Stiff modes rule the phonons' mean energy, so the Huang–Rhys factor is a lower bound. The hole is taken from its band's edge, though by this method it first traps itself in this crystal, by 0.60 eV, which would lower the zero-phonon line by as much. In our tests in GaN, this method's emission peaks were 0.15 to 0.9 eV too low.", "Much of the conduction-band bottom lies on La, whose 4f levels r²SCAN misplaces, so the defect's levels are less sure than usual.", "F₂ and O₂ are taken as no richer than at 1000 K and 1 bar, and all else is at 0 K. With the Fermi level less than 2.17 eV above the valence-band top its energy is below zero, so it would form until it had pushed the Fermi level back.", "Only the nearest neighbours are listed, so longer bonds may be left out. HSE06 often makes so wide a gap too narrow, by a few tenths of an eV or, in the widest, by over 2 eV, so levels may lie further from one edge or both than is given, and one just inside the true gap may be missed. The edges' error also passes into the formation energies of charged states, and of those with a shallow or localised carrier."]}, "run_times": {"this_property": ["Our DFT code, r²SCAN single point (10 atoms, 4×4×4 k-mesh): 7 s on 4 vCPUs (AMD EPYC).", "Our DFT code, HSE06 single point with band energies (10 atoms, 3×3×3 k-mesh, bands at 1 k-point): 16 s on 16 vCPUs (AMD EPYC).", "Our DFT code, r²SCAN single point with band energies (10 atoms, 5×5×5 k-mesh, bands at 4 k-points): 10 s on 4 vCPUs (AMD EPYC).", "Our DFT code, r²SCAN DFPT Γ-point phonons, permittivity and Born charges with their ground state (10 atoms, 4×4×4 k-mesh, further k-points of its own for the field's response): 22 s on 16 vCPUs (AMD EPYC).", "pydefect, finite-size charge corrections, 12 runs: 2 to 3 s each on 4 vCPUs (AMD EPYC), summing to 27 s.", "Its runs, timed or not, include those on the perfect crystal, and any on an element, but not those behind its hull of competing phases."]}}